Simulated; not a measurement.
{"formula": "MnAlSi", "space_group": "I4mm", "property": "Raman spectrum", "method": {"name": "harmonic modes at Γ, from force constants, Born charges and Raman tensors by perturbation theory in r²SCAN, with Placzek's formula for a powder's areas at 532 nm and 300 K, off resonance", "program": "The DFT code, with our own scripts for the modes, their symmetries and their areas", "known_error": "In our tests on 40 insulators, half of 110 measured Raman lines were met within 1.4%, and nine in ten within 7%; the line of largest area was the one that is measured strongest in 8 of 10 crystals (whose spectra we took from memory), and no efficiency was set against a measured one."}, "notes": ["Strongest means of largest area. Widths aren't calculated, and a narrow line may stand taller.", "Only a few kinds of bond are examined in naming a mode's motion, so it may also stretch others.", "Polar modes are given at their transverse frequencies, with only the Raman area that is scattered within about 15 cm⁻¹ of those. Their longitudinal and oblique waves scatter at other frequencies, and are left out of the lines, the total and the shares.", "The remaining notes are on the crystal's structure and ground state.", "In an intermetallic compound, boride, carbide or silicide of a transition metal, the gap in r²SCAN can be too wide as well as too narrow."], "caution": "Some of these results are doubtful; see the notes after them.", "values": {"lines_allowed_by_symmetry": 4, "strongest_line_cm-1": 512, "strongest_line_percent_of_area": 89, "strongest_line_efficiency_1e-9_per_cm_per_sr": 3400, "total_efficiency_1e-9_per_cm_per_sr": 3800, "lines": [{"frequency_cm-1": 314, "symmetry": "E", "area_percent_of_strongest": "<1", "kinetic_energy_and_motion": "Mn 46%, Al 45%"}, {"frequency_cm-1": 319, "symmetry": "A1", "area_percent_of_strongest": 6, "kinetic_energy_and_motion": "Mn 50%, Si 26%, Al 24%; stretches Mn–Si"}, {"frequency_cm-1": 360, "symmetry": "E", "area_percent_of_strongest": 6, "kinetic_energy_and_motion": "Si 66%, Al 30%; stretches Al–Si and Mn–Si"}, {"frequency_cm-1": 512, "symmetry": "A1", "area_percent_of_strongest": 100, "kinetic_energy_and_motion": "Al 52%, Si 48%; stretches Al–Si"}], "optical_modes_by_where_symmetry_allows_them": {"Raman and infrared": "2A1 + 2E"}, "mean_electronic_permittivity": 19.04}, "structure": {"cell": {"a": 2.998, "c": 7.925}, "sites": [["Mn", "2a", 0, 0, 0], ["Al", "2a", 0, 0, 0.3272], ["Si", "2a", 0, 0, 0.6419]], "relaxed_in": "r²SCAN", "starting_structure": "a calculated one from the Alexandria database"}, "ground_state": {"method": "r²SCAN", "program": "dft", "energy_above_hull_meV_per_atom": 30, "magnetic_order": "none"}, "notes_on_the_results": {"notes": ["In the vibration at 512 cm⁻¹, with the largest move of an atom taken as 0.1 Å, the first-order changes of length include −0.04 to +0.09 Å for Mn–Si (2.40 to 2.84 Å long, and changing most at 2.84) and −0.19 to +0.11 Å for Al–Si (2.49 to 2.58 Å long, and changing most at 2.49).", "With a least direct gap of only 1.13 eV in r²SCAN, the Raman strengths are rough, and in our test a gap of 1.2 eV gave ZnO the wrong strongest line. They grow fast as a gap narrows, so any error in the gap shows in them, and a laser of 2.33 eV that is near the real gap, or above it, gives other strengths, by resonance.", "A separate calculation of its harmonic spectrum, by frozen waves, found no imaginary mode at its own wavevectors.", "The remaining notes are on the crystal's structure and ground state.", "The crystal lies 30 meV per atom above another structure of this formula, one from our own calculations in space group P4/nmm."]}, "run_times": {"this_property": ["r²SCAN DFPT Γ-point phonons, permittivity and Born charges with their ground state (3 atoms, 800 k-points, further k-points of its own for the field's response): 6 s on 16 vCPUs (AMD EPYC).", "r²SCAN DFPT Raman tensors and χ⁽²⁾ with their ground state (3 atoms, 8×8×8 k-mesh, 10×10×10 k-mesh for the density and further k-points of its own for the field's response): 17 s on 16 vCPUs (AMD EPYC).", "Together these used 6.1 vCPU-minutes."]}}